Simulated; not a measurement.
{"formula": "LaMgPt", "space_group": "P2_1/m", "property": "electric field gradients and quadrupole couplings", "method": {"name": "r²SCAN", "program": "dft", "known_error": "These runs use's own PAW data, which differ from the ground state's."}, "notes": ["The gradients are for atoms at rest. Vzz is the tensor's principal value of largest size. A coupling is the size of eQVzz/h, for the isotope's tabulated quadrupole moment Q (Stone, IAEA, INDC(NDS)-0833, 2021). A site's number counts its element's sites in the structure's order.", "Spin–orbit coupling is left out, which can move the gradients at and beside Pt. In our tests it moved some heavy elements' by next to nothing, and Bi's in Bi₂Se₃ by over half."], "caution": "Some of these results are doubtful; see the notes after them.", "structure": {"cell": {"a": 7.62, "b": 4.229, "c": 13.086, "beta": 90.21}, "sites": [["La", "2e", 0.0396, 0.25, 0.3747], ["La", "2e", 0.1628, 0.25, 0.0826], ["La", "2e", 0.5461, 0.25, 0.2868], ["Mg", "2e", 0.1322, 0.25, 0.8008], ["Mg", "2e", 0.4963, 0.25, 0.9176], ["Mg", "2e", 0.6326, 0.25, 0.5395], ["Pt", "2e", 0.2562, 0.25, 0.5797], ["Pt", "2e", 0.7426, 0.25, 0.085], ["Pt", "2e", 0.7538, 0.25, 0.7519]], "relaxed_in": "r²SCAN", "starting_structure": "a calculated one from the Alexandria database"}, "values": {"sites": {"La1": {"Vzz_1e21_V_per_m2": 6.73, "asymmetry": 0.48, "isotope": "139La", "quadrupole_coupling_size_MHz": 33.5, "highest_NQR_line_MHz": 7.01}, "La2": {"Vzz_1e21_V_per_m2": 6.49, "asymmetry": 0.02, "isotope": "139La", "quadrupole_coupling_size_MHz": 32.3, "highest_NQR_line_MHz": 6.93}, "La3": {"Vzz_1e21_V_per_m2": 5.86, "asymmetry": 0.94, "isotope": "139La", "quadrupole_coupling_size_MHz": 29.2, "highest_NQR_line_MHz": 5.66}, "Mg1": {"Vzz_1e21_V_per_m2": 0.77, "asymmetry": 0.76, "isotope": "25Mg", "quadrupole_coupling_size_MHz": 3.69, "highest_NQR_line_MHz": 1.01}, "Mg2": {"Vzz_1e21_V_per_m2": -0.57, "asymmetry": 0.38, "isotope": "25Mg", "quadrupole_coupling_size_MHz": 2.76, "highest_NQR_line_MHz": 0.807}, "Mg3": {"Vzz_1e21_V_per_m2": 0.32, "asymmetry": 0.87, "isotope": "25Mg", "quadrupole_coupling_size_MHz": 1.53, "highest_NQR_line_MHz": 0.413}, "Pt1": {"Vzz_1e21_V_per_m2": -22.7, "asymmetry": 0.36, "Vzz_axis": "at 50° to its shortest bond (to Mg)"}, "Pt2": {"Vzz_1e21_V_per_m2": 26.5, "asymmetry": 0.91, "Vzz_axis": "towards a neighbouring La"}, "Pt3": {"Vzz_1e21_V_per_m2": 29.3, "asymmetry": 0.12, "Vzz_axis": "along b"}}}, "ground_state": {"method": "r²SCAN", "program": "dft", "energy_above_hull_meV_per_atom": 0, "magnetic_order": "none"}, "notes_on_the_results": {"notes": ["By Löwdin's projections in the DFT code, Pt1's d orbitals hold 9.17 electrons, and dxy + dx²−y² − (dxz + dyz)/2 − dz² is −0.04, with z along the axis of Vzz; Pt2's d orbitals hold 9.22 electrons, and dxy + dx²−y² − (dxz + dyz)/2 − dz² is +0.06, with z along the axis of Vzz; Pt3's d orbitals hold 9.09 electrons, and dxy + dx²−y² − (dxz + dyz)/2 − dz² is +0.04, with z along the axis of Vzz. These counts move charge from anions to cations, so they compare only between sites with like neighbours, and to about 0.03 electron. A positive imbalance makes Vzz more positive, but uneven p orbitals, which aren't counted, often outweigh it.", "The gradient at Pt1, Pt2 and Pt3 is what is left of large parts that cancel.", "At La1, La2, La3, Mg1, Mg2 and Mg3, a coarser mesh of k-points may change the gradient by up to a quarter, or by 0.04 × 10²¹ V/m² where it is small.", "We haven't compared a gradient at Pt1, Pt2 and Pt3 with measurement, so the known error doesn't cover it.", "Where the asymmetry is near 1, Vzz's sign and axis say little."]}, "run_times": {"this_property": ["r²SCAN single point with electric field gradients (18 atoms, 448 k-points): 59 s on 16 vCPUs (Intel Xeon).", "r²SCAN single point with electric field gradients on a coarser k-mesh as a check (18 atoms, 210 k-points): 2.5 min on 4 vCPUs (Intel Xeon).", "r²SCAN single point (18 atoms, 210 k-points): 44 s on 16 vCPUs (Intel Xeon).", "Together these used 37 vCPU-minutes."]}}